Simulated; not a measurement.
{"formula": "RbAgHfTeSeS", "space_group": "P2_1/m", "property": "electric field gradients and quadrupole couplings", "method": {"name": "r²SCAN+rVV10", "program": "dft", "known_error": "In our tests on 74 crystals, 83 quadrupole couplings of various elements lay typically 10% from the measured ones, and within 25% four times in five, though small ones can be far off."}, "notes": ["The gradients are for atoms at rest. Vzz is the tensor's principal value of largest size. A coupling is the size of eQVzz/h, for the isotope's tabulated quadrupole moment Q (Stone, IAEA, INDC(NDS)-0833, 2021).", "Spin–orbit coupling is left out, which can move the gradients at and beside Hf and Te. In our tests it moved some heavy elements' by next to nothing, and Bi's in Bi₂Se₃ by over half.", "The remaining notes are on the crystal's structure and ground state.", "r²SCAN+rVV10 puts Cu's and Ag's filled d levels too high, so such a compound's gap is typically 0.6 to 1.1 eV too narrow, and can close."], "caution": "Some of these results are doubtful; see the notes after them.", "values": {"sites": {"Rb": {"Vzz_1e21_V_per_m2": 2.82, "asymmetry": 0.5, "Vzz_axis": "along b", "isotope": "87Rb", "quadrupole_coupling_size_MHz": 9.1, "highest_NQR_line_MHz": 4.73}, "Ag": {"Vzz_1e21_V_per_m2": -0.6, "asymmetry": 0.27}, "Hf": {"Vzz_1e21_V_per_m2": 8.98, "asymmetry": 0.97, "isotope": "177Hf", "quadrupole_coupling_size_MHz": 731, "highest_NQR_line_MHz": 141}, "Te": {"Vzz_1e21_V_per_m2": 22.3, "asymmetry": 0.09}, "Se": {"Vzz_1e21_V_per_m2": 9.09, "asymmetry": 0.94}, "S": {"Vzz_1e21_V_per_m2": -2.15, "asymmetry": 0.8, "isotope": "33S", "quadrupole_coupling_size_MHz": 3.62, "highest_NQR_line_MHz": 1.99}}}, "structure": {"cell": {"a": 8.568, "b": 3.944, "c": 10.179, "beta": 111}, "sites": [["Rb", "2e", 0.2375, 0.25, 0.2483], ["Ag", "2e", 0.0699, 0.25, 0.6047], ["Hf", "2e", 0.674, 0.25, 0.146], ["Te", "2e", 0.7161, 0.25, 0.4372], ["Se", "2e", 0.1183, 0.25, 0.8738], ["S", "2e", 0.5332, 0.25, 0.8771]], "relaxed_in": "r²SCAN+rVV10", "starting_structure": "a calculated one from the Open Quantum Materials Database"}, "ground_state": {"method": "r²SCAN+rVV10", "program": "dft", "energy_above_hull_meV_per_atom": 0, "magnetic_order": "none"}, "notes_on_the_results": {"notes": ["At Ag, Hf, Te, Se and S, a coarser mesh of k-points may change the gradient by up to a quarter, or by 0.04 × 10²¹ V/m² where it is small.", "Where the asymmetry is near 1, Vzz's sign and axis say little."]}, "run_times": {"this_property": ["r²SCAN+rVV10 single point with electric field gradients, 2 runs (12 atoms): 26 s (280 k-points) and 32 s (560 k-points) on 16 vCPUs (Intel Xeon)."]}}